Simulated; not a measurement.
{"formula": "Mg5Pd4Cu", "space_group": "P4/mmm", "property": "Bader charges", "method": {"name": "r²SCAN, with Bader's analysis of the density", "program": "our DFT code", "known_error": "In our tests on over 100 crystals, our DFT code's and VASP's mean charges of an element differed by 0.01 e in the median, and by about 0.3 e at most, in perchlorates, where our DFT code's match a calculation with all the electrons."}, "notes": ["Sites are numbered by element in the order of the structure's list, and are given only where an element's atoms differ by 0.05 e or more.", "A Bader charge is not an oxidation state: in a salt it's usually smaller, and in an alloy it also counts how the atoms share the space.", "Our own script averages the atoms' charges, and gives any maximum of the density on a bond between two like atoms of a non-metal or metalloid to those atoms.", "Electrons between the atoms, as in an electride, count as an atom's unless the density has a maximum there."], "structure": {"cell": {"a": 3.124, "c": 15.994}, "sites": [["Mg", "1a", 0, 0, 0], ["Mg", "2g", 0, 0, 0.2008], ["Mg", "2g", 0, 0, 0.4013], ["Pd", "2h", 0.5, 0.5, 0.0999], ["Pd", "2h", 0.5, 0.5, 0.3009], ["Cu", "1d", 0.5, 0.5, 0.5]], "relaxed_in": "r²SCAN", "starting_structure": "a calculated one from the Alexandria database"}, "values": {"mean_charges_e": {"Mg": 1.58, "Pd": -1.62, "Cu": -1.42}, "charges_of_unlike_sites_e": {"Pd1": -1.59, "Pd2": -1.65}, "mean_basin_volumes_Å3": {"Mg": 5.6, "Pd": 26.1, "Cu": 23.9}}, "ground_state": {"method": "r²SCAN", "program": "our DFT code", "energy_above_hull_meV_per_atom": 13, "magnetic_order": "none"}, "run_times": {"this_property": ["Our DFT code, r²SCAN single point with Bader charges (10 atoms, 576 k-points): 23 s on 4 vCPUs (AMD EPYC)."]}}